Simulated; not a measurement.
{"series": "Capture at the (+7/+6) level of P on an anion's site, in several hosts", "what_changes": "the host", "about": "These values are gathered from the members' own records, and the series may have further members that aren't given here. A pair of members is compared in the methods that have both. The methods disagree on it if two put it in opposite orders, each by more than any stated margin, and it's otherwise too close to tell if one is within that margin. Signs are counted likewise. A percentage is null where the mean size is within the margin. Agreement between methods doesn't show that they're right.", "quantities": [{"quantity": "the level above the valence band, in eV", "methods_and_checks": ["DFT, in supercells of 120 to 224 sites, with the screened hybrid HSE06, r²SCAN with 1/ε∞ of exact exchange (DD-r²SCAN), the middle-range hybrid HISS and plain r²SCAN. Each has its own band edges and its own curves, along the line between the two charges' minima. A small v is a vacancy. HSE06's levels passed their lab check, missing 55 measured ones, mostly in Si, Ge and GaN, by 0.13 eV on average (10% of the gap), while HISS's and r²SCAN's failed it. HSE06's differences within a host missed by 0.14 eV, nearly their own mean size, its only three in oxides were about 0.4 eV too shallow, and no gate oxide or silicon nitride was checked."], "members": [{"member": "P_O in wurtzite ZnO", "note": "Its own record has further notes. In P_O(+7), P has left its site. In P_O(+6), P has left its site. It's outside the gap in r²SCAN. The search for starts, in HSE06 or r²SCAN, met a state well under its own lowest P_O(+7), at this charge or another, in which the host had rearranged further or another defect had formed. That state wasn't taken as a start. The search for starts, in HSE06 or r²SCAN, met a state well under its own lowest P_O(+6), at this charge or another, in which the host had rearranged further or another defect had formed. That state wasn't taken as a start.", "HSE06": 0.25, "DD-r²SCAN": 0.86, "HISS": 1.05, "r²SCAN": -0.62}, {"member": "P_O in monoclinic HfO₂", "note": "It lies on site 2 of O's 2 kinds (3 Hf at a mean 2.08 Å in the crystal). +6 is never the stable charge. Its own record has further notes. In P_O(+7), P has left its site. In P_O(+6), P has left its site.", "HSE06": 2.89, "DD-r²SCAN": 3.3, "HISS": 3.49, "r²SCAN": 2.03}, {"member": "P_O in α-Al₂O₃", "note": "+6 is never the stable charge. Its own record has further notes. In P_O(+7), P has left its site. In P_O(+6), P has left its site. The search for starts, in HSE06 or r²SCAN, met a state well under its own lowest P_O(+6), at this charge or another, in which the host had rearranged further or another defect had formed. That state wasn't taken as a start.", "HSE06": 3.39, "DD-r²SCAN": 4.47, "HISS": 4.12, "r²SCAN": 2.5}], "agreement": {"margin": 0.03, "all methods": {"on_each_member's_sign": {"agree": 2, "disagree": 1}, "on_each_pair's_order": {"agree": 3, "disagree": 0}}, "DD-r²SCAN against HSE06": {"on_each_member's_sign": {"agree": 3, "disagree": 0}, "on_each_pair's_order": {"agree": 3, "disagree": 0}, "mean_difference": 0.7, "mean_absolute_difference_as_percent_of_the_mean_size": 32.2, "mean_absolute_difference_in_changes_between_members_as_percent_of_their_mean_size": 21.3}, "HISS against HSE06": {"on_each_member's_sign": {"agree": 3, "disagree": 0}, "on_each_pair's_order": {"agree": 3, "disagree": 0}, "mean_difference": 0.71, "mean_absolute_difference_as_percent_of_the_mean_size": 32.6, "mean_absolute_difference_in_changes_between_members_as_percent_of_their_mean_size": 6.4}, "r²SCAN against HSE06": {"on_each_member's_sign": {"agree": 2, "disagree": 1}, "on_each_pair's_order": {"agree": 3, "disagree": 0}, "mean_difference": -0.873, "mean_absolute_difference_as_percent_of_the_mean_size": 40.1, "mean_absolute_difference_in_changes_between_members_as_percent_of_their_mean_size": 1.0}}}, {"quantity": "the mean of the two charges' relaxation energies, in eV", "methods_and_checks": ["DFT, in supercells of 120 to 224 sites, with the screened hybrid HSE06, r²SCAN with 1/ε∞ of exact exchange (DD-r²SCAN), the middle-range hybrid HISS and plain r²SCAN. Each has its own band edges and its own curves, along the line between the two charges' minima. A small v is a vacancy. These missed their lab check: 20 in HSE06, mostly in GaN, were too large by 0.17 eV on average (53% of their mean), as an offset and not a factor, though changes within a host were good to 28%."], "members": [{"member": "P_O in wurtzite ZnO", "note": "Its own record has further notes. In P_O(+7), P has left its site. In P_O(+6), P has left its site. HSE06's, DD-r²SCAN's, HISS's and r²SCAN's rest on an extended curve.", "DD-r²SCAN": 1.28, "HISS": 1.4}, {"member": "P_O in monoclinic HfO₂", "note": "It lies on site 2 of O's 2 kinds (3 Hf at a mean 2.08 Å in the crystal). +6 is never the stable charge. Its own record has further notes. In P_O(+7), P has left its site. In P_O(+6), P has left its site.", "HSE06": 1.95, "DD-r²SCAN": 2.03, "HISS": 2.09, "r²SCAN": 1.87}, {"member": "P_O in α-Al₂O₃", "note": "+6 is never the stable charge. Its own record has further notes. In P_O(+7), P has left its site. In P_O(+6), P has left its site.", "HSE06": 1.75, "DD-r²SCAN": 1.83, "HISS": 1.87, "r²SCAN": 1.72}]}, {"quantity": "the classical barrier to capturing an electron, in eV, where the level is in the gap and the curves give one under 2.5", "methods_and_checks": ["DFT, in supercells of 120 to 224 sites, with the screened hybrid HSE06, r²SCAN with 1/ε∞ of exact exchange (DD-r²SCAN), the middle-range hybrid HISS and plain r²SCAN. Each has its own band edges and its own curves, along the line between the two charges' minima. A small v is a vacancy. These missed their lab check: half of 16 in HSE06 were 0.12 to 2.3 eV where the measured activation energy is under 0.09, so a high one doesn't show that the real capture is slow."], "members": [{"member": "P_O in wurtzite ZnO", "note": "Its own record has further notes. In P_O(+7), P has left its site. In P_O(+6), P has left its site. HSE06's rests on an extended curve."}, {"member": "P_O in monoclinic HfO₂", "note": "It lies on site 2 of O's 2 kinds (3 Hf at a mean 2.08 Å in the crystal). +6 is never the stable charge. Its own record has further notes. In P_O(+7), P has left its site. In P_O(+6), P has left its site. HSE06's is not found, as the level stops moving."}, {"member": "P_O in α-Al₂O₃", "note": "+6 is never the stable charge. Its own record has further notes. In P_O(+7), P has left its site. In P_O(+6), P has left its site. HSE06's and r²SCAN's rest on an extended curve."}]}, {"quantity": "the classical barrier to capturing a hole, in eV, where the level is in the gap and the curves give one under 2.5", "methods_and_checks": ["DFT, in supercells of 120 to 224 sites, with the screened hybrid HSE06, r²SCAN with 1/ε∞ of exact exchange (DD-r²SCAN), the middle-range hybrid HISS and plain r²SCAN. Each has its own band edges and its own curves, along the line between the two charges' minima. A small v is a vacancy. These missed their lab check: half of 16 in HSE06 were 0.12 to 2.3 eV where the measured activation energy is under 0.09, so a high one doesn't show that the real capture is slow."], "members": [{"member": "P_O in wurtzite ZnO", "note": "Its own record has further notes. In P_O(+7), P has left its site. In P_O(+6), P has left its site.", "HISS": 0.09}, {"member": "P_O in monoclinic HfO₂", "note": "It lies on site 2 of O's 2 kinds (3 Hf at a mean 2.08 Å in the crystal). +6 is never the stable charge. Its own record has further notes. In P_O(+7), P has left its site. In P_O(+6), P has left its site.", "HSE06": 0.03, "r²SCAN": 0.01}, {"member": "P_O in α-Al₂O₃", "note": "+6 is never the stable charge. Its own record has further notes. In P_O(+7), P has left its site. In P_O(+6), P has left its site.", "r²SCAN": 0.06}]}]}